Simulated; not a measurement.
{"formula": "Mo2O4(P2O7)", "space_group": "Pnma", "property": "point defect", "of": {"defect": "interstitial Cu"}, "method": {"name": "r²SCAN supercell at one k-point, searched from several starting structures in PBEsol, corrected for its size, and set against HSE06's band edges", "program": "VASP 6.6.1, with our DFT code for the band edges and the permittivity, our DFT code for the search for higher spins, and pydefect 0.10.1 for the correction", "known_error": "Twenty-nine levels of Ti to Cu, nearly all in tetrahedral semiconductors, were 0.2 eV from measured ones on average, but both in gaps of over 3.5 eV were 0.8 too high; formation energies were 0.5 eV off for Schottky and Frenkel pairs, nearly all in halides, and a like calculation of neutral oxygen vacancies was 0.8 eV off."}, "notes": ["Charges from +3 to −1 were calculated, in a supercell of 120 atoms whose images lie 12.4 Å apart. There, at one mean-value k-point, away from Γ, VASP relaxed 15 defect structures with PBEsol, and then, with r²SCAN, the best at each charge that the defect held. A relaxation stops, often at its first step in the second functional, once it is predicted to gain under 4 meV more in the first or 8 meV in the second, and that gain is counted. One that runs out of steps may have up to 50 meV left. The size correction (after Kumagai and Oba) uses a static permittivity of 5.9 to 10.5 by axis.", "Where Cu has a partly filled d or f shell, its levels are less sure, since r²SCAN misplaces such a shell.", "The remaining notes are on the crystal's structure and ground state.", "A real form can lie above another if it is made at high pressure or temperature. DFT can also misrank two forms, as r²SCAN puts rutile above anatase, and hcp Co above bcc.", "In a wide-gap oxide of Ti, V, Nb, Ta, Mo or W, the gap in r²SCAN is typically 0 to 15% below the measured edge of absorption, by our tests."], "caution": "Some of these results are doubtful; see the notes after them.", "structure": {"cell": {"a": 12.681, "b": 6.315, "c": 10.621}, "sites": [["Mo", "4c", -0.0005, 0.25, 0.2231], ["Mo", "4c", 0.2498, 0.25, 0.4778], ["P", "4c", 0.0306, 0.25, 0.6883], ["P", "4c", 0.3436, 0.25, 0.9861], ["O", "4c", 0.046, 0.25, 0.0758], ["O", "4c", 0.107, 0.25, 0.5806], ["O", "4c", 0.112, 0.25, 0.3145], ["O", "4c", 0.3299, 0.25, 0.6019], ["O", "4c", 0.3363, 0.25, 0.3516], ["O", "4c", 0.4101, 0.25, 0.1006], ["O", "4c", 0.414, 0.25, 0.8633], ["O", "8d", 0.037, 0.0547, 0.7719], ["O", "8d", 0.2265, 0.5558, 0.4703]], "relaxed_in": "r²SCAN", "starting_structure": "a measured one from the Crystallography Open Database"}, "values": {"host_band_gap_eV": 4.22, "stable_charges": [2, 1, 0], "further_charges_may_be_stable": true, "transition_levels": [{"charges": "+2/+1", "above_valence_band_eV": 1.99, "below_conduction_band_eV": 2.23}, {"charges": "+1/0", "above_valence_band_eV": null, "below_conduction_band_eV": null}], "formation_energy_with_fermi_level_at_valence_band_top_eV": {"+2": -3.78, "+1": -1.79, "0": null}, "formation_energy_with_fermi_level_in_mid_gap_eV": 0.32, "growth_for_these_energies": {"favours_the_defect": "most", "chemical_potentials_from_elements_at_0_K_eV": {"Cu": -0.96}, "in_equilibrium_with": ["solid Cu₂P₂O₇ from the Materials Project", "solid Mo₃O₆(P₂O₇) (structure by analogy)", "solid Mo₂O₂(PO₄)(P₂O₇) from the Materials Project"]}, "unpaired_electrons": {"+2": 1, "+1": 0, "0": 1}, "capture_of_a_carrier": {"charge_before": 2, "captures": "electron", "zero_phonon_line_eV": 2.23, "relaxation_energy_eV": 0.68, "mean_phonon_energy_meV": null, "huang_rhys_factor": null, "classical_barrier_to_nonradiative_capture_eV": null, "emission_peak_if_radiative_eV": 1.55, "emission_width_at_300_K_eV": 0.56}}, "ground_state": {"method": "r²SCAN", "program": "our DFT code", "energy_above_hull_meV_per_atom": 17, "magnetic_order": "none"}, "notes_on_the_results": {"notes": ["Aligned by the mean electrostatic potential, HSE06's valence-band top lies 0.76 eV below r²SCAN's, and its conduction-band bottom 0.35 eV above r²SCAN's, whose gap is 3.10 eV with the supercell's settings. Unless it is said below, a deep level stays put while those edges move, so its depth changes by that edge's shift.", "It isn't clear whether one of its orbitals shifts with a band edge from r²SCAN to HSE06, which leaves its donor level (between 0.38 and 0.73 eV below the conduction-band bottom) unsettled.", "At a charge of +1, it has 4 O at 1.80 to 2.18 Å. At a charge of 0, with one unpaired electron and 70% of the atoms' spin on two Mo, it has 3 O at 1.81 to 2.17 Å. At a charge of +2, with one unpaired electron and 66% of the atoms' spin on one Cu, it has 4 O at 1.94 Å, and 4 O atoms have moved 0.7 to 1.0 Å off their sites.", "From its element at 0 K, whatever else that would form, it costs 0.96 eV less.", "Where a closed shell's last filled and first empty orbitals lay close in energy and were at least partly localised, our DFT code relaxed it in r²SCAN both without spin and as a triplet. For the charge of +3, where they lay 0.21 eV apart, the triplet puts a hole into the valence band, and so isn't counted as a state of the defect; its total energy is no higher or lower than the closed shell's. With the true, wider gap the defect might hold such a triplet, so the spin at +3 is unsure in r²SCAN. No state with opposed spins and no net moment was sought.", "At a charge of +2 the defect can capture an electron from the conduction-band bottom, which frees 2.23 eV. The atoms then rearrange, by 38.7 amu^½ Å in mass-weighted distance, and give 0.68 eV to phonons, so the emission peaks at 1.55 eV. Of that relaxation, 0.22 eV is the correction for the cell's size, mostly for the ions' polarisation beyond it. The motion and its forces are only those within the cell. An atom moves by 1.5 Å or more, so that distance is too long if a like site lies nearer. By the forces that set off that motion, the phonons' mean energy is 74 meV, and so the Huang–Rhys factor is 9.2. That makes the band 0.53 eV wide at half its height in the cold, and 0.56 eV at 300 K. The two states' parabolas cross 0.88 eV up, which is the classical barrier to capture without light. Any error in HSE06's gap passes into these energies. One pair of parabolas doesn't describe so long a move, so the phonons' energy, the Huang–Rhys factor and the barrier can't be trusted. This isn't the light of a transition within Cu's own d or f shells, which wasn't calculated. The electron is taken from its band's edge, though by this method it first traps itself in this crystal, by 0.78 eV, which would lower the zero-phonon line by as much. In our tests in GaN, this method's emission peaks were 0.15 to 0.9 eV too low.", "This method gives each carrier all of its band edge's move from r²SCAN to HSE06, or none of it, though a carrier may really take a part. Carriers that several atoms near the defect share are given none, which may leave the calculated state too low at a charge of +3. So the energy at a charge of +3 turns on that, and isn't settled.", "These numbers aren't settled, and are only for information. With the Fermi level at the valence-band top, the formation energy came out at −3.76 eV at a charge of +3, 1.70 eV at 0 and 6.62 eV at −1. Counted from the valence-band top, the runs put the level (+1/0) at 3.49 eV.", "O₂ is taken as no richer than at 1000 K and 1 bar, and all else is at 0 K. With the Fermi level less than 1.89 eV above the valence-band top its energy is below zero, so it would form until it had pushed the Fermi level back.", "Each charge's spin was chosen at a k-point that splits degenerate levels, and in PBEsol unless another came close there or a triplet was run as above, so a higher one may be the true one. Only its likeliest places were calculated, so a lower one may have been missed. Only the nearest neighbours are listed, so longer bonds may be left out. In such a compound of Mo, HSE06's gap may be too wide as well as too narrow, and the levels' depths err with it. The edges' error also passes into the formation energies of charged states, and of those with a shallow or localised carrier.", "The remaining notes are on the crystal's structure and ground state.", "The crystal lies 17 meV per atom above another structure of this formula, one built by analogy with a form of W₂P₂O₁₁, in space group Pnma too but with its atoms arranged differently."]}, "run_times": {"this_property": ["Our DFT code, r²SCAN single point (60 atoms, 12 k-points): 30 s on 4 vCPUs (AMD EPYC).", "Our DFT code, HSE06 single point with band energies (60 atoms, 12 k-points, bands at 2 k-points): 5.6 min on 32 vCPUs (AMD EPYC).", "Our DFT code, r²SCAN single point with band energies (60 atoms, 45 k-points, bands at 4 k-points): 19 s on 16 vCPUs (AMD EPYC).", "Our DFT code, r²SCAN DFPT Γ-point phonons, permittivity and Born charges with their ground state (60 atoms, 12 k-points, further k-points of its own for the field's response): 3.7 min on 16 vCPUs (AMD EPYC).", "pydefect, finite-size charge corrections, 19 runs: 2 to 3 s each on 4 vCPUs (AMD EPYC), summing to 54 s.", "Our DFT code, r²SCAN relaxation of a supercell's atoms, to compare its spins, 2 runs (121 atoms, 1 k-point): 3.2 min (3 steps) and 15 min (spin-polarised, 8 steps) on 4 vCPUs (Intel Xeon).", "Its runs, timed or not, include those on the perfect crystal, and any on an element, but not those behind its hull of competing phases."]}}